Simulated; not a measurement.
{"formula": "Co3FeO8", "space_group": "Cc", "property": "magnetic ordering temperature, exchange couplings and magnons", "method": {"name": "r²SCAN linear response, with a classical Monte Carlo", "program": "The DFT code and UppASD 6.0.2", "known_error": "On insulators it came within a fifth of the measured ordering temperature for 10 of 16 in our first test, but within a quarter for only 3 of 11 in a second, where it gave 0.5 to 5 times the measured one."}, "notes": ["These values belong to the calculated collinear order, which may well not be the real one, and another order would have others.", "The spins are turned slightly, with all the electrons free to relax, and the energy is mapped on E = −Σ J e·e over pairs of unit vectors, so a positive J favours parallel spins.", "The response is on a k-mesh of 405 points, with 252 empty bands and a smearing of 0.1 eV.", "The response leaves out the U with which the crystal was relaxed.", "The Curie–Weiss temperature is much rougher than an ordering temperature, and can have the wrong sign where couplings compete.", "An element's sites are numbered as they come in the structure.", "The remaining notes are on the crystal's structure and ground state.", "In our tests on oxides, the gap in r²SCAN with a U missed measured ones by 0.5 eV on average, and was about as often too wide as too narrow.", "r²SCAN+U can choose the wrong magnetic order, or give one to a crystal that really has none.", "With a U, an order of the d orbitals can distort a crystal far more than it really does."], "caution": "The crystal's structure or ground state is in some doubt; see the notes after the results.", "structure": {"cell": {"a": 5.55, "b": 9.666, "c": 8.779, "beta": 91.7}, "sites": [["Co", "4a", 0, 0.0824, 0], ["Co", "4a", 0.0044, 0.4148, 0.4942], ["Co", "4a", 0.2461, 0.1673, 0.4991], ["Fe", "4a", 0.2505, 0.332, 0.2163], ["O", "4a", 0.0135, 0.0798, 0.6069], ["O", "4a", 0.0206, 0.2561, 0.3776], ["O", "4a", 0.2483, 0.0009, 0.8911], ["O", "4a", 0.2495, 0.3347, 0.6073], ["O", "4a", 0.2488, 0.4814, 0.3752], ["O", "4a", 0.2515, 0.1613, 0.1065], ["O", "4a", 0.4653, 0.261, 0.3759], ["O", "4a", 0.4979, 0.0842, 0.6044]], "relaxed_in": "r²SCAN+U (U = 2.3 eV on Co and 2.5 eV on Fe)", "starting_structure": "a calculated one from the Materials Project"}, "values": {"curie_temperature_K": null}, "ground_state": {"method": "r²SCAN+U", "program": "dft", "energy_above_hull_meV_per_atom": 206, "magnetic_order": "ferrimagnetic", "kind_of_order_is_decided_in_this_method": false}, "notes_on_the_results": {"notes": ["Since this calculation closes the gap, none of the figures below is given as a value.", "In this calculation it is a metal, although the ground state has a gap, so what follows are a metal's couplings and may be far from the insulator's. Its spins are Co3 0.80, Co1 0.81, Co2 0.97 and Fe 3.57 μB, with what they induce around them.", "The chief couplings in meV, each with the first atom's number of such neighbours and how their spins lie: Co3–Co2 +4.1 (1 at 2.74 Å, parallel), +4.2 (1 at 2.83 Å, parallel); Co1–Co2 +3.3 (1 at 2.75 Å, parallel), +5.4 (1 at 2.80 Å, parallel); Co3–Co1 +2.6 (1 at 2.77 Å, parallel), −0.6 (1 at 2.80 Å, parallel); Co1–Fe −27.5 (1 at 2.93 Å, opposed), −12.1 (1 at 3.35 Å, opposed), −7.0 (1 at 3.40 Å, opposed); Co2–Fe −12.3 (1 at 2.94 Å, opposed); Co3–Fe −28.3 (1 at 2.95 Å, opposed), −14.4 (1 at 3.34 Å, opposed). They are chosen by strength, number and nearness, and the strongest left out is Fe–Fe +6.4 (2 at 5.36 Å, parallel).", "All of one atom's couplings add up to: Co3 +58.4, Co1 +58.4, Co2 +55.0, Fe +160 meV. In such a sum each counts as positive where it favours this order. The model fades them out between 7 and 14 Å, and each sum is of the faded ones, though the chief couplings are given whole. Couplings that aren't listed change these sums markedly. In the model, parallel spins lie 63 meV per spin above this order, with the structure held.", "In the model this order is stable against every small turn, so no spiral, canting or other order lies lower.", "In a classical Monte Carlo (UppASD) it orders at 264 K, against 382 K in mean field. Pairs with the small moments of Co3, Co1 and Co2 carry 91% of the couplings. Such moments change their size as they turn, which the model leaves out, so the temperatures are rough. The Curie–Weiss temperature is −73 K. In a ferrimagnet the Curie–Weiss temperature describes only the susceptibility far above the transition, and says little about the transition itself.", "Magnons, by UppASD's linear spin-wave theory without anisotropy: their band is 159 meV wide, and the stiffness D of ħω = Dq² is 1430 meV Å², the geometric mean of three principal values that run from 1200 to 1800. That is an exchange stiffness A of 4.9 pJ/m. The higher magnons would be broadened by the electrons' spin flips.", "The remaining notes are on the crystal's structure and ground state.", "The crystal's relaxation began in space group P6_3mc with 24 atoms in the primitive cell, and didn't keep that symmetry.", "The magnetic order is undecided, since the states that were compared may fill their orbitals differently."]}, "run_times": {"this_property": ["r²SCAN single point (24 atoms, 60 k-points, spin-polarised, light settings): 40 s on 16 vCPUs (Intel Xeon).", "r²SCAN single point with exchange couplings (24 atoms, 405 k-points, spin-polarised): 99 min on 32 vCPUs (AMD EPYC).", "UppASD, classical Heisenberg Monte Carlo temperature scan with the model's ground state and spin waves (8 spins and 1,560 couplings per cell, supercells of some thousands of spins): 35 s on 16 vCPUs (AMD EPYC).", "Together these used 53 vCPU-hours."]}}